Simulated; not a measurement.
{"formula": "CaSbF5", "space_group": "Cc", "property": "band gap", "method": {"name": "HSE06, without phonons or spin–orbit coupling, but for the values that name the coupling", "program": "dft"}, "notes": ["The change that spin–orbit coupling makes to the gap is from HSE06 made self-consistent with it.", "Coordinates of k are in the reciprocal axes of the conventional cell."], "values": {"band_gap_eV": 6.05, "gap_type": "indirect, but nearly direct", "valence_top_at": "zone-boundary point k = (1, 0, 0)", "conduction_bottom_at": "zone-boundary point k = (0.5, 0.5, 0)", "least_direct_gap_eV": 6.06, "least_direct_gap_at": "zone-boundary point k = (0.5, 0.5, 0)", "band_gap_with_spin_orbit_eV": 6.0, "least_direct_gap_with_spin_orbit_eV": 6.02}, "structure": {"cell": {"a": 8.476, "b": 6.852, "c": 8.442, "beta": 108.54}, "sites": [["Ca", "4a", 0, 0.0042, 0], ["Sb", "4a", 0.013, 0.4555, 0.7748], ["F", "4a", 0.0238, 0.122, 0.7554], ["F", "4a", 0.2315, 0.4984, 0.9799], ["F", "4a", 0.2615, 0.0773, 0.1513], ["F", "4a", 0.4439, 0.1603, 0.4585], ["F", "4a", 0.4496, 0.2151, 0.8579]], "relaxed_in": "r²SCAN", "starting_structure": "a calculated one from the Alexandria database"}, "ground_state": {"method": "r²SCAN", "program": "dft", "energy_above_hull_meV_per_atom": 61, "band_gap_eV": 5.18, "band_gap_with_spin_orbit_eV": 5.13, "magnetic_order": "none"}, "notes_on_the_results": {"notes": ["The remaining notes are on the crystal's structure and ground state.", "Another structure of this formula, one from the Materials Project in space group Cmcm, lies 51 meV per atom below the crystal."], "on_the_method": {"known_error": "In our tests on 19 halides to which it gave over 6 eV, HSE06 was 2 eV narrower than the measured gap on average."}}, "run_times": {"this_property": ["HSE06 single point with band energies, 2 runs (14 atoms): 10 s (16 k-points, bands at 1 k-point) and 19 s (30 k-points, bands at 4 k-points) on 16 vCPUs (AMD EPYC).", "HSE06+SOC single point with band energies (14 atoms, 16 k-points, bands at 1 k-point): 77 s on 16 vCPUs (AMD EPYC).", "Together these used 28 vCPU-minutes."]}}